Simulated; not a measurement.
{"formula": "VAs2", "space_group": "C2/m", "property": "optical response and colour of a metal", "method": {"name": "r²SCAN", "program": "dft", "known_error": "In our tests on 21 metals, its reflectance near 633 nm missed the measured one by 4 percentage points in the median, but by 19 to 28 in copper, TiN and AuAl₂, and in an earlier test by 38 in VN."}, "notes": ["The spectrum is that of independent particles, without local fields or spin–orbit coupling. The free electrons' damping isn't calculated, but taken as 0.1 eV. The transitions between bands are smeared by 0.1 eV, and their lifetimes, which would smooth peaks and dips, are left out.", "A reflectance is a flat surface's at normal incidence, and the colour is that of its mirror reflection in daylight. They and ε are means over polarisations. The film is free-standing and has that mean ε, and the sunlight is AM1.5G. The sphere is far smaller than the wavelength, and a value for a range is a mean over photon energy."], "values": {"unscreened_plasma_energy_of_free_electrons_eV": null, "polarisation_of_plasmon_and_onset": "none, as they are those of the mean ε", "lowest_plasmon_eV": null, "interband_onset_eV": null, "reflectance_percent": {"450 nm": 54, "550 nm": 52, "633 nm": 51, "650 nm": 51}, "permittivity_at_633_nm": {"ε1": 22, "ε2": 22}, "interband_ε2": {"0.5 eV": 28, "0.75 eV": 20, "1 eV": 18, "1.25 eV": 17, "1.5 eV": 19, "2 eV": 22, "3 eV": 25, "5 eV": 16}, "colour_CIELAB": {"L*": 78, "a*": -1, "b*": -1, "C*": 1}, "sunlight_absorbed_by_an_opaque_piece_percent": 49, "daylight_through_a_10_nm_film_percent": 16, "width_of_hyperbolic_range_eV": 0.0, "absorption_of_a_small_sphere_in_water_um2_per_um3": {"400 to 700 nm": 6.7, "700 to 1350 nm": 2.5}, "mean_interband_ε2_from_800_to_2500_nm": 19}, "structure": {"cell": {"a": 9.031, "b": 3.284, "c": 7.473, "beta": 119.94}, "sites": [["V", "4i", 0.1546, 0, 0.1946], ["As", "4i", 0.1475, 0, 0.5345], ["As", "4i", 0.4038, 0, 0.1039]], "relaxed_in": "r²SCAN", "starting_structure": "a calculated one from the Materials Project"}, "ground_state": {"method": "r²SCAN", "program": "dft", "energy_above_hull_meV_per_atom": 7, "magnetic_order": "none"}, "notes_on_the_results": {"notes": ["In this method it is a semimetal, whose few free carriers depend on how the Fermi level is smeared. Their plasma energy comes out about 1.3 eV (1.5 at 40° from c, 1.2 along b and 1.0 at 10° from a), which is too rough to count as a value, and the plasmon gets none either.", "Up to 8 eV, the mean ε₂ of the transitions between bands has a local peak of 29 at 3.6 eV. It is already over 1 at 0.3 eV, the lowest energy that is looked at, so no onset is given.", "At 633 nm, depending on the polarisation, the reflectance runs from 48 to 53%, a contrast of 5 points.", "The absorption of a small sphere of it in water has no strong, clear peak between 0.5 and 5 eV, but rises to 33 μm² per μm³ by 5 eV. The sphere's plasmon needs ε₁ near −3.5 and a small ε₂.", "From 3.64 eV to 4.18 eV, ε₁ is negative for one polarisation and positive for another. But to count as hyperbolic it has to be larger in size than ε₂ in both, and no such range is 0.05 eV wide. Within that stretch it comes nearest at 3.96 eV, where ε is −4.2 + 24i nearly perpendicular to the bc plane and 3.3 + 23i at 3° from c."]}, "run_times": {"this_property": ["r²SCAN single point with independent-particle optics (6 atoms, 756 k-points, 40 empty bands): 16 min on 4 vCPUs (AMD EPYC)."]}}